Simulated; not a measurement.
{"formula": "Rb2Cd3Cl8", "space_group": "C2/m", "property": "electric field gradients and quadrupole couplings", "method": {"name": "r²SCAN+rVV10", "program": "dft", "known_error": "In our tests on 74 crystals, 83 quadrupole couplings of various elements lay typically 10% from the measured ones, and within 25% four times in five, though small ones can be far off."}, "notes": ["The gradients are for atoms at rest. Vzz is the tensor's principal value of largest size. A coupling is the size of eQVzz/h, for the isotope's tabulated quadrupole moment Q (Stone, IAEA, INDC(NDS)-0833, 2021). A site's number counts its element's sites in the structure's order.", "The remaining notes are on the crystal's structure and ground state.", "The gap of a halide in r²SCAN+rVV10 is typically 25 to 35% too narrow, by our tests."], "caution": "Some of these results are doubtful; see the notes after them.", "structure": {"cell": {"a": 15.538, "b": 7.809, "c": 6.774, "beta": 107.77}, "sites": [["Rb", "4i", 0.2641, 0, 0.8301], ["Cd", "2a", 0, 0, 0], ["Cd", "4h", 0, 0.2595, 0.5], ["Cl", "4i", 0.0979, 0, 0.4015], ["Cl", "4i", 0.3909, 0, 0.5401], ["Cl", "8j", 0.0963, 0.2323, 0.8898]], "relaxed_in": "r²SCAN+rVV10", "starting_structure": "a calculated one from the Open Quantum Materials Database"}, "values": {"sites": {"Rb": {"Vzz_1e21_V_per_m2": -4.23, "asymmetry": 0.33, "isotope": "87Rb", "quadrupole_coupling_size_MHz": 13.7, "highest_NQR_line_MHz": 6.95}, "Cd1": {"Vzz_1e21_V_per_m2": 5.25, "asymmetry": 0.26}, "Cd2": {"Vzz_1e21_V_per_m2": 2.21, "asymmetry": 1.0}, "Cl1": {"Vzz_1e21_V_per_m2": -2.31, "asymmetry": 0.01, "Vzz_axis": "at 60° to its shortest bond (to Cd)", "isotope": "35Cl", "quadrupole_coupling_size_MHz": 4.57, "highest_NQR_line_MHz": 2.28}, "Cl2": {"Vzz_1e21_V_per_m2": -8.61, "asymmetry": 0.36, "Vzz_axis": "at 88° to its shortest bond (to Cd)", "isotope": "35Cl", "quadrupole_coupling_size_MHz": 17.0, "highest_NQR_line_MHz": 8.69}, "Cl3": {"Vzz_1e21_V_per_m2": -7.75, "asymmetry": 0.41, "Vzz_axis": "at 86° to its shortest bond (to Cd)", "isotope": "35Cl", "quadrupole_coupling_size_MHz": 15.3, "highest_NQR_line_MHz": 7.86}}}, "ground_state": {"method": "r²SCAN+rVV10", "program": "dft", "energy_above_hull_meV_per_atom": 34, "magnetic_order": "none"}, "notes_on_the_results": {"notes": ["By Löwdin's projections, Cl1's p orbital along the axis of Vzz holds 1.92 electrons, and the two across it 1.89 each on average; Cl2's p orbital along the axis of Vzz holds 1.97 electrons, and the two across it 1.87 each on average; Cl3's p orbital along the axis of Vzz holds 1.97 electrons, and the two across it 1.87 each on average. These counts move charge from anions to cations, so they compare only between sites with like neighbours, and to about 0.03 electron. In our tests an imbalance of under 0.2 electron followed the gradient poorly.", "Where the asymmetry is near 1, Vzz's sign and axis say little."]}, "run_times": {"this_property": ["r²SCAN+rVV10 single point with electric field gradients (13 atoms, 120 k-points): 10 s on 16 vCPUs (Intel Xeon).", "r²SCAN+rVV10 single point (13 atoms, 120 k-points): 17 s on 16 vCPUs (Intel Xeon).", "Together these used 7.2 vCPU-minutes."]}}